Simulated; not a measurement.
{"formula": "MgHfCo4", "space_group": "F-43m", "property": "orbital make-up of the electronic states", "method": {"name": "r²SCAN, with Löwdin's projections of the states", "program": "our DFT code", "known_error": "In our tests on 61 crystals, our DFT code and VASP agreed within 0.05 eV on a centre and 1 point on a share nine times in ten, but another choice of orbitals often changes a share by 10 to 60% of itself, and typically moves a centre by 0.1 eV, or by 0.3 for an early metal's d and 0.7 for a metal's p."}, "notes": ["Our DFT code projects the states on free atoms' orbitals, made orthogonal by Löwdin's method, and our own script averages over energy, so counts and shares are approximate.", "A shell's centre is the mean energy of the middle 80% of its filled states, over all its element's atoms, and its marks are the means around their 10% and 90% points. Its count includes its share of the bonds, so a formally empty shell has one too.", "Energies are from the Fermi level, and states are counted down to −12 eV, or −17 for Hf 5d. A shell may have gaps between its marks, so its centre is a mean and needn't be a level. Weight in a distant band can pull a mark far out, and the centre too.", "Densities of states are of both spins, and are converged to about 5%, except beside narrow peaks and in dips. Those at the Fermi level are averaged over about 0.1 eV, so beside a steep edge they take in its tail.", "The rest of the states lies in shells that aren't named, such as most elements' outer s, or in no orbital, as between the atoms. Most metals' empty p shells aren't projected on, so their neighbours' counts and shares take in part of that weight.", "These states are calculated without spin–orbit coupling, which would split Hf 5d.", "The remaining notes are on the crystal's structure and ground state.", "r²SCAN puts the magnetic metals Cr, Fe and Co too low in energy beside many of their compounds, so one that has been made can seem unstable, most of all where that element is among its competing phases.", "r²SCAN can give a metal moments that are too large, or that the real one lacks, and can choose the wrong order."], "structure": {"cell": {"a": 6.836}, "sites": [["Mg", "4a", 0, 0, 0], ["Hf", "4c", 0.25, 0.25, 0.25], ["Co", "16e", 0.6245, 0.6245, 0.6245]], "relaxed_in": "r²SCAN", "starting_structure": "a calculated one from the Open Quantum Materials Database"}, "values": {"filled_shells": {"Hf 5d": {"electrons_per_atom": 3.4, "centre_eV": -2.7, "lower_mark_eV": -5.0, "upper_mark_eV": -0.7}, "Co 3d": {"electrons_per_atom": 7.8, "centre_eV": -2.65, "lower_mark_eV": -4.4, "upper_mark_eV": -0.9}}, "states_at_the_fermi_level_per_eV_per_atom": 1.2, "mean_states_per_eV_per_atom_in_ranges_from_the_fermi_level": {"−1.5 to 0 eV": 0.83, "−0.3 to 0 eV": 0.94, "0 to 0.3 eV": 0.98, "0 to 1.5 eV": 0.86}, "shares_at_the_fermi_level_percent": {"Co 3d": 82, "Hf 5d": 8, "the rest": 10}, "states_at_the_fermi_level_per_eV_per_atom_of_its_element": {"Hf 5d": 0.56, "Co 3d": 1.48}}, "ground_state": {"method": "r²SCAN", "program": "our DFT code", "energy_above_hull_meV_per_atom": 10, "magnetic_order": "ferromagnetic"}, "notes_on_the_results": {"notes": ["Within 1.5 eV of the Fermi level the density of states, per eV and atom and averaged over about 0.1 eV, is highest (1.34) at −1.15 eV. Within 1.5 eV of the Fermi level it is lowest (0.46) at +1.35 eV."]}, "run_times": {"this_property": ["Our DFT code, r²SCAN single point with density of states (6 atoms, 9×9×9 k-mesh, 17×17×17 k-mesh for the density of states, spin-polarised): 76 s on 4 vCPUs (AMD EPYC)."]}}